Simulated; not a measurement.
{"property": "capture of carriers at a defect's level", "host": "4H-SiC", "formula": "SiC", "space_group": "P6_3mc", "defect": "S on a site of C next to a vacancy of Si", "symbol": "S_C–v_Si", "level": "(0/-1)", "lies_on": "the hexagonal site of C and the quasi-cubic site of Si", "series": ["Capture at the levels of S_C–v_Si in 4H-SiC", "Capture at the (0/-1) level of S_C in 4H-SiC, alone and with a neighbouring defect", "Capture at the (0/-1) level of v_Si in 4H-SiC, alone and with a neighbouring defect"], "method": "Every value is calculated by DFT, and not measured, in our plane-wave PAW DFT code. Each is under its method's name: the screened hybrid HSE06; DD-r²SCAN, which is r²SCAN with a share of 1/ε∞ = 0.151 of unscreened exact exchange; the middle-range hybrid HISS; or plain r²SCAN, whose gap is too narrow. The cell has 160 sites, on r²SCAN's lattice, with a shifted 2×2×2 k-mesh and smooth cutoffs centred on 390 eV (HSE06, DD-r²SCAN, HISS and r²SCAN). Each charge's start came from a search of many sites, shapes and spins in r²SCAN and HSE06, on an earlier build. HSE06 relaxed those starts. To find two states that a downhill path joins, one charge's structure is then given the other charge and relaxed. Each method relaxed both states at those spins, and followed each along the line through the minima, with closed shells kept unpolarised. Lower electronic states were searched for at both minima's structures, and not at the other points. The points take a looser SCF tolerance than the default, which moved a test's energy by under 0.2 meV. Where the carrier leaves its orbital on the defect, the difference of the two curves is extended as a straight line. Levels have Kumagai and Oba's correction (Phys. Rev. B 89, 195205), and count from that method's own band edges. The ions beyond the cell are added, as a second vibration that a point charge displaces, to the relaxation energies, Huang–Rhys factors, light, barriers and cross-sections. Cross-sections follow Alkauskas, Yan and Van de Walle (Phys. Rev. B 90, 075202), on each method's anharmonic curves. All take HSE06's electron–phonon coupling with the bands within 26 meV of the edge, uncorrected for the cell's charge, and a point charge's Sommerfeld factor at HSE06's harmonic mean mass. That analysis is by our own code. There is no spin–orbit coupling, dispersion term, vibrational entropy or narrowing of the gap by vibrations.", "lab_check": {"result": "This kind missed most of the marks that were set before it was compared with measurements. Only its levels passed. The figures are HSE06's, mostly for Si, Ge and GaN, and no gate oxide or silicon nitride was checked.", "levels": "Passed in HSE06 and DD-r²SCAN, and missed in the other two. 55 of 57 were found, and missed by 0.13 eV on average (10% of the gap), and by up to 0.67. DD-r²SCAN's missed by 0.13, HISS's by 0.18 and r²SCAN's by 0.28. Differences within a host missed by 0.14 eV, which is 90% of their mean size, though those over 0.2 eV had the right sign in 93% of pairs. The only three in oxides (Ga₂O₃ and ZnO) were all about 0.4 eV too shallow (34 to 71% of their depth). HSE06's gaps of GaN and AlN are 8% too narrow, and the other hybrids' 5 to 16% too wide. Oxides' gaps may be further off.", "relaxation_energies": "Missed. 20 were too large by 0.17 eV on average (53% of the measured mean), as an offset and not a factor, and the other hybrids' were larger still. In GaN about 0.07 eV of that comes from how the measured ones are defined. Changes within a host were good to 28%, and those over 0.1 eV had the right sign in 96% of pairs. Ten phonon energies were 37% too low, largely as they leave out the ions beyond the cell.", "light": "Missed. All 16 energies were too low, by 0.45 eV on average (17%; DD-r²SCAN's missed by 12% and HISS's by 11%) and by up to 1.3 in ZnO, though changes over 0.2 eV within a host all had the right sign. Ten widths in GaN were within 11% on average, but their order was unreliable.", "cross_sections": "Missed badly. 30 of 44 got a value. The 16 that release under three times their relaxation energy were off by a median factor of 10, and by up to 10⁵. The other 14 were off by a median factor of about 6,000, and by up to 10¹⁰ or more, nearly all too low, as were all 7 at attractive centres.", "barriers": "Missed. The cross-sections' own had a value for only 11, which missed by 0.02 eV on average, or as much as their size. Of the 16 classical barriers on the curves, 8 were under 0.1 eV, and the rest were 0.12 to 2.3 eV. So a high barrier or a small cross-section here doesn't show that the real capture is slow."}, "known_error": "A random sample, of 69 levels of 25 defects, was repeated in HSE06 in a cell about twice as large, at one k-point. In gaps over 2 eV the levels moved by 0.3% of the gap on average, the relaxation energies by 1.5% of their mean and the barriers by 5% of theirs. In narrower gaps those were 1.3%, 7% and 27%, the last mostly in a few cases. Cross-sections typically moved under twofold, but at worst by over 10⁵ (in Ge). By the later, fuller set of those repeats, about one in nine distances between the minima, and one in seven Huang–Rhys factors, moved by 10% or more. Searching 26 crossings in all coordinates changed their barriers by about 20% of their mean, and lowered 5 by over 0.1 eV. In a small cell, VASP's HSE06 repeated 172 sums of the two relaxation energies to 0.3% of their mean in the wider gaps, and to 0.5% in the narrower. In one more it ended in another electronic state, and was 55% higher. A barrier that rests on an extended curve is rough. Searching 61 defects again, with three times the random moves, found a lower state at 7 of their 183 stable charges (4%).", "definitions": "Q is the mass-weighted distance along the straight line from the higher charge's minimum (x = 0) to the lower's (x = 1). A charge's relaxation energy is its energy at the other's structure above its own minimum. Its phonon energy is from the cell's curvature along Q about that minimum, and its Huang–Rhys factor counts the phonons in its relaxation. A barrier on the curves is the least classical energy at which the two states meet, with the carrier at its band's edge. Tunnelling or a crossing off the line can make a real activation energy far lower, and a repulsive centre's field adds to it. Marcus's is (released − λ)²/4λ, for the mean relaxation energy λ, where the two are within twofold. A capture is inverted if it releases more than the final charge's relaxation energy. Light's energies are vertical ones, between the level and that band's edge. They're given where they lie in the gap and both charges keep the carrier on the defect, and don't show that it glows. A width is at half height, for a Gaussian. It takes one vibration along the line for all those in the cell, and so is narrower than they would give wherever soft and stiff ones both take part. A cross-section is for direct capture by many phonons alone, into one final structure, and is the coefficient over √(3kT/m), with the density-of-states mass. It leaves out capture through excited or hydrogen-like states, other vibrations, Auger capture and light, so a real one can be far larger. The carrier is taken to be in its band, though many oxides trap holes by themselves. A host's atom between the sites, with an empty site beside it, has sometimes just swung aside by about 1 Å, with its bonds whole. A small v is a vacancy.", "notes_with_values_in_HSE06_unless_they_name_another_method": ["Some of these results are doubtful; see the notes after them."], "band_gap_eV": {"HSE06": 3.14, "DD-r²SCAN": 3.5, "HISS": 3.68, "r²SCAN": 2.61}, "level_above_valence_band_eV": {"HSE06": 1.83, "DD-r²SCAN": 2.02, "HISS": 2.21, "r²SCAN": 1.49}, "distance_between_the_minima_u½Å": {"HSE06": 0.79, "DD-r²SCAN": 0.79, "HISS": 0.82, "r²SCAN": 0.74}, "longest_move_of_an_atom_Å": {"HSE06": 0.07, "DD-r²SCAN": 0.07, "HISS": 0.08, "r²SCAN": 0.05}, "part_of_each_relaxation_energy_from_ions_beyond_the_cell_eV": 0.09, "states": [{"charge": 0, "net_spin_μB": 2, "structure_in_HSE06": "One S lies on a 4-fold site of C, with 3 Si at 2.17 Å. A 4-fold site of Si is empty, 1.61 Å from the S.", "relaxation_energy_eV": {"HSE06": 0.34, "DD-r²SCAN": 0.37, "HISS": 0.45, "r²SCAN": 0.29}, "phonon_energy_meV": {"HSE06": 60, "DD-r²SCAN": 63, "HISS": 67, "r²SCAN": 54}, "Huang_Rhys_factor": {"HSE06": 4.9, "DD-r²SCAN": 5.2, "HISS": 6.2, "r²SCAN": 4.4}}, {"charge": -1, "net_spin_μB": 1, "structure_in_HSE06": "One S lies 0.31 Å from a 4-fold site of C, with 3 Si at 2.16 to 2.18 Å. A 4-fold site of Si is empty, 1.58 Å from the S.", "relaxation_energy_eV": {"HSE06": 0.34, "DD-r²SCAN": 0.38, "HISS": 0.45, "r²SCAN": 0.27}, "phonon_energy_meV": {"HSE06": 63, "DD-r²SCAN": 66, "HISS": 69, "r²SCAN": 58}, "Huang_Rhys_factor": {"HSE06": 4.7, "DD-r²SCAN": 5.2, "HISS": 6.0, "r²SCAN": 3.8}}], "electron_capture": {"reaction": "S_C–v_Si(0) + e⁻ → S_C–v_Si(-1)", "centre": "neutral", "energy_released_eV": {"HSE06": 1.31, "DD-r²SCAN": 1.49, "HISS": 1.47, "r²SCAN": 1.12}, "barrier_rests_on_an_extended_curve_in": "DD-r²SCAN, HISS and r²SCAN", "barrier_on_the_curves_eV": {"HSE06": "not found, as the level stops moving", "r²SCAN": "0.6 to 0.9, by where the extension begins"}, "Marcus's_barrier_eV": {"HSE06": 0.71, "DD-r²SCAN": 0.81, "HISS": 0.57, "r²SCAN": 0.63}, "emitted_light_eV": {"HSE06": 0.98, "DD-r²SCAN": 1.1, "HISS": 1.01, "r²SCAN": 0.85}, "its_width_at_0_K_eV": {"HSE06": 0.29, "DD-r²SCAN": 0.37, "HISS": 0.43, "r²SCAN": 0.3}, "absorbed_light_that_frees_the_carrier_eV": {"HSE06": 1.65, "DD-r²SCAN": 1.86, "HISS": 1.92, "r²SCAN": 1.41}, "direct_multiphonon_cross_section_at_300_K_cm²": {"DD-r²SCAN": 3.7e-21, "HISS": 8.3e-20}, "its_range_among_the_hybrids_in_decades": 1.4, "in_HSE06": {"coupling_eV_per_u½Å": 0.013, "coupling_taken_at": "S_C–v_Si(-1)", "Sommerfeld_factor_at_300_K": 1.0}}, "hole_capture": {"reaction": "S_C–v_Si(-1) + h⁺ → S_C–v_Si(0)", "centre": "attractive", "energy_released_eV": {"HSE06": 1.83, "DD-r²SCAN": 2.02, "HISS": 2.21, "r²SCAN": 1.49}, "barrier_rests_on_an_extended_curve_in": "HSE06, DD-r²SCAN, HISS and r²SCAN", "barrier_on_the_curves_eV": {"HSE06": "over 2.5", "DD-r²SCAN": "over 2.5"}, "Marcus's_barrier_eV": {"HSE06": 1.65, "DD-r²SCAN": 1.77, "HISS": 1.72, "r²SCAN": 1.31}, "emitted_light_eV": {"HSE06": 1.49, "DD-r²SCAN": 1.64, "HISS": 1.76, "r²SCAN": 1.2}, "its_width_at_0_K_eV": {"HSE06": 0.35, "DD-r²SCAN": 0.36, "HISS": 0.43, "r²SCAN": 0.35}, "absorbed_light_that_frees_the_carrier_eV": {"HSE06": 2.16, "DD-r²SCAN": 2.4, "HISS": 2.67, "r²SCAN": 1.76}, "doubts_on_the_cross_section": "In HSE06 the capture releases over three times its relaxation energy, where one vibration gives far too little, and other routes usually take over. An attractive centre often captures much faster through its hydrogen-like states.", "direct_multiphonon_cross_section_at_300_K_cm²": {"HSE06": 1.4e-23, "DD-r²SCAN": 1.8e-23, "HISS": 7.6e-23, "r²SCAN": 3.2e-20}, "its_range_among_the_hybrids_in_decades": 0.7, "in_HSE06": {"coupling_eV_per_u½Å": 0.038, "coupling_taken_at": "S_C–v_Si(0)", "Sommerfeld_factor_at_300_K": 13.0, "coefficient_at_300_K_cm³_per_s": 1.2e-16, "cross_section_cm²": {"150 K": 2e-23, "450 K": 1.8e-23}, "its_activation_energy_near_300_K_eV": 0.0}}, "agreement_between_methods": {"the_level_lies": {"in the gap's upper half": "HSE06, DD-r²SCAN, HISS and r²SCAN"}, "the_lower_barrier_on_the_curves_is": {"the electron's": "DD-r²SCAN and HISS"}, "the_electron's_capture_is": {"inverted": "HSE06, DD-r²SCAN, HISS and r²SCAN"}, "the_hole's_capture_is": {"inverted": "HSE06, DD-r²SCAN, HISS and r²SCAN"}, "range_of_λ_among_the_hybrids_as_percent_of_its_mean": 30}, "atoms_in_HSE06": {"orbital_that_takes_the_carrier": "By Löwdin's projections at x = 0.5 and one k-point, which can make like atoms differ, it has 49% on C3 (mostly p) and 16% on C1 (mostly p), and 5% on the half of the atoms that is furthest from the defect.", "bonds_and_near_distances_that_change_most_Å_from_0_to_-1": ["Si6–C3 1.849 → 1.784", "C3–S1 3.041 → 2.984", "C3–Si4 1.838 → 1.790", "C3–Si5 1.839 → 1.791", "C2–C1 3.361 → 3.400", "Si6–C4 1.895 → 1.927", "C2–C3 3.434 → 3.406", "C6–Si5 1.877 → 1.902", "C5–Si4 1.881 → 1.905"], "shortest_distances_between_a_vacancy's_neighbours_Å": ["C–S 2.99 → 2.97 (3.08 in the perfect crystal)", "C–S 3.04 → 2.98 (3.08 in the perfect crystal)", "C–S 3.04 → 3.02 (3.08 in the perfect crystal)", "C–C 3.36 → 3.38 (3.08 in the perfect crystal)", "C–C 3.36 → 3.40 (3.08 in the perfect crystal)", "C–C 3.43 → 3.41 (3.08 in the perfect crystal)"], "columns": "atom | place at x = 0, in Å from the defect's middle | move to x = 1, in Å | moments at x = 0 and 1, in μB | Bader charges likewise", "nearest_atoms": ["S1 | -0.66 0.38 -0.28 | 0.02 -0.03 0.03 | 0.05 0.03 | -1.49 -1.49", "C1 | 0.67 -0.38 2.29 | -0.02 0.00 0.03 | 0.14 0.02 | -2.66 -2.75", "C2 | 0.65 -2.36 -0.42 | 0.00 -0.01 -0.01 | 0.54 0.55 | -2.28 -2.26", "C3 | 2.37 0.62 -0.42 | -0.04 -0.02 -0.01 | 0.54 0.03 | -2.28 -2.74", "Si1 | -0.87 0.51 -2.43 | 0.01 -0.01 0.02 | 0.01 0.00 | 2.83 2.82", "Si2 | -2.56 -0.47 0.34 | 0.01 0.01 0.00 | 0.01 0.00 | 2.84 2.83", "Si3 | -0.87 2.45 0.35 | 0.01 -0.01 0.00 | 0.01 0.01 | 2.84 2.83", "C4 | 0.68 -0.39 -2.91 | 0.01 0.00 -0.01 | 0.03 0.01 | -2.85 -2.85", "Si4 | 3.73 -0.39 0.29 | -0.04 0.04 -0.04 | 0.05 0.00 | 2.88 2.88", "Si5 | 2.20 2.30 0.30 | 0.01 -0.06 -0.03 | 0.05 0.01 | 2.88 2.87", "Si6 | 2.21 0.52 -2.26 | 0.02 0.01 0.05 | 0.06 0.00 | 2.87 2.87", "C5 | 3.74 -0.38 2.17 | -0.01 0.00 -0.01 | 0.00 0.00 | -2.87 -2.86", "C6 | 2.20 2.29 2.17 | 0.00 -0.01 -0.01 | 0.00 0.00 | -2.87 -2.86"]}, "curves_in_HSE06": {"columns": "x | Q in u½Å | the cell's energy in eV above its own minimum, of S_C–v_Si(0) | of S_C–v_Si(-1). Brackets mark a point that the curve leaves out, as one charge's electrons are changing their state there or before it, and a dash one that wasn't obtained.", "points": ["-3.20 | -2.52 | 2.585 | –", "-2.32 | -1.82 | 1.390 | (1.823)", "-1.50 | -1.18 | 0.595 | (0.973)", "-0.73 | -0.57 | 0.141 | 0.467", "0.00 | 0.00 | 0.000 | 0.247", "0.25 | 0.20 | 0.017 | 0.152", "0.50 | 0.39 | 0.065 | 0.070", "0.75 | 0.59 | 0.144 | 0.018", "1.00 | 0.79 | 0.248 | 0.000", "1.70 | 1.34 | 0.617 | 0.149", "2.40 | 1.89 | (1.205) | 0.610", "3.10 | 2.44 | – | 1.409", "3.83 | 3.01 | – | 2.608"]}, "host_crystal": {"primitive_cell_Å": ["3.0779 0.0000 0.0000", "-1.5390 2.6655 0.0000", "0.0000 0.0000 10.0772"], "supercell_matrix": [[0, 4, 0], [2, -1, -1], [-5, -2, 0]], "nearest_image_Å": 12.3, "means_over_directions_in_r²SCAN": {"optical_permittivity": 6.64, "static_permittivity": 10.0, "mean_longitudinal_optical_phonon_meV": 121}, "masses_of_one_band_and_valley_in_HSE06": {"electron": {"density_of_states": 0.35, "harmonic_mean": 0.34}, "hole": {"density_of_states": 1.6, "harmonic_mean": 0.68}}}, "notes_on_the_results": {"notes_with_values_in_HSE06_unless_they_name_another_method": ["In the search for starts S_C–v_Si(0) had another spin within 0.1 eV, so its spin is undecided.", "When the lowest S_C–v_Si(0) was given an electron, it relaxed to a state 0.16 eV above the lowest S_C–v_Si(-1), which lies on the hexagonal site of C and the quasi-cubic site of Si.", "In HSE06 the level stops moving along the line before it reaches the conduction band. An excited state, which an extended curve may follow, or other motions could still take it there, so this doesn't show that electrons are captured slowly.", "In HSE06 the carrier moves to other atoms on the way to the conduction band, and the curves follow it. Its first orbital might still reach the band.", "In HSE06 the carrier moves to other atoms on the way to the valence band, and the curves follow it. Its first orbital might give a lower barrier."]}, "run_times": ["HSE06 relaxation and search for lower electronic states in our DFT code, 4 runs (159 atoms): 24 to 32 s each on one H100.", "HSE06 in our DFT code: both charges' relaxations, the points of both curves, and the searches for lower electronic states (159 atoms): 193 s on one H100.", "HSE06 relaxation of the perfect supercell, and band edges in the primitive cell, in our DFT code (160 atoms): 12 s on one H200.", "HSE06 electron–phonon couplings with the band edges in our DFT code (159 atoms): 128 s on one H100.", "DD-r²SCAN in our DFT code: both charges' relaxations, the points of both curves, and the searches for lower electronic states (159 atoms): 231 s on one H100.", "DD-r²SCAN relaxation of the perfect supercell, and band edges in the primitive cell, in our DFT code (160 atoms): 15 s on one H100.", "HISS in our DFT code: both charges' relaxations, the points of both curves, and the searches for lower electronic states (159 atoms): 225 s on one H100.", "HISS relaxation of the perfect supercell, and band edges in the primitive cell, in our DFT code (160 atoms): 33 s on one H200.", "r²SCAN in our DFT code: both charges' relaxations, the points of both curves, and the searches for lower electronic states (159 atoms): 1,145 s on 32 vCPUs (AMD EPYC 9755).", "r²SCAN relaxation of the perfect supercell, and band edges in the primitive cell, in our DFT code (160 atoms): 17 s on 32 vCPUs (AMD EPYC)."]}